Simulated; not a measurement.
{"formula": "V2C", "space_group": "Pbcn", "property": "sound speeds, the Debye temperature, and rough estimates of the thermal conductivity", "method": {"name": "Christoffel's equation for sound, starting from the crystal as relaxed in AM05", "program": "VASP 6.6.1", "run_in": "AM05", "by_quantity": ["Debye temperature, longitudinal speed of sound, transverse speed of sound: AM05, from the elastic constants"], "in_general": "The elastic constants, from strained cells in the ground state's own method, give the speeds and the Debye temperature. Cahill's model gives the conductivity of a glass, and Slack's formula a rough one for the crystal, with no scattering calculated and the anharmonicity guessed from Poisson's ratio. In our test on 51 measured crystals, with r²SCAN's elastic constants, Slack's was typically off by a factor of 2.6, either way. The ground state's own program gives the stresses. Our own scripts fit the elastic constants to them, and apply the published formulas."}, "structure": {"cell": {"a": 4.508, "b": 5.665, "c": 4.974}, "sites": [["V", "8d", 0.246, 0.1185, 0.0766], ["C", "4c", 0, 0.3732, 0.25]], "relaxed_in": "AM05", "starting_structure": "a measured one from the Crystallography Open Database"}, "values": {"longitudinal_sound_speed_of_a_polycrystal_in_km/s": 8.56, "shear_sound_speed_of_a_polycrystal_in_km/s": 4.68, "Debye_mean_of_the_sound_speeds_in_km/s": 5.22, "highest_sound_speed_in_any_direction_in_km/s": 8.77, "lowest_sound_speed_in_any_direction_in_km/s": 4.31, "acoustic_impedance_of_a_polycrystal_in_MRayl": 51.0, "Debye_temperature_from_the_elastic_constants_in_K": 707, "least_lattice_thermal_conductivity_at_300_K_by_Cahill's_model_in_W/(m_K)": 1.49, "lattice_thermal_conductivity_at_300_K_by_Slack's_formula_in_W/(m_K)": null}, "notes_on_the_results": {"notes": ["Sound, from the elastic constants by VASP's AM05: in a polycrystal 8.56 km/s lengthwise and 4.68 in shear, from a bulk modulus of 262 GPa, a shear modulus of 131 GPa and a density of 5.96 g/cm³. Its acoustic impedance is 51.0 MRayl.", "The three waves' speeds in km/s are 8.54, 4.97 and 4.81 along a; 8.34, 4.97 and 4.47 along b; 8.71, 4.81 and 4.47 along c. Over all directions they range from 4.31 to 8.77.", "Debye temperature: 707 K, from a mean speed of 5.22 km/s, which is over the single crystal's directions and weights the slowest waves most.", "Cahill's model gives 1.49 W/(m K) at 300 K for the conductivity that its lattice would have as a glass, which is roughly the least that it could have.", "In AM05 it is a metal, whose electrons carry and scatter heat, so Slack's estimate is left out."]}, "run_times": {"this_calculation": ["The learned potential PET-OMat, finite-difference Hessian to precondition DFT's relaxation, 6 runs (12 atoms): 10 to 38 s each on 4 vCPUs, summing to 2.8 min.", "VASP, AM05 relaxation in a fixed cell for the elastic constants, 6 runs (12 atoms, 1,560 k-points): from 21 min (3 steps) to 63 min (5 steps) on 16 vCPUs, summing to 3.2 h.", "Together these used 51 vCPU-hours."]}}